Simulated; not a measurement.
{"formula": "Rb3Sr2BiO6", "space_group": "C2/m", "property": "spin–orbit splittings at the band edges", "method": {"name": "r²SCAN with spin–orbit coupling", "program": "dft", "known_error": "In our tests on 11 semiconductors with no atom heavier than tellurium, r²SCAN's split-off energies were typically 5% under the measured ones (in Carrier and Wei, arXiv:cond-mat/0403409), while its gaps are usually too narrow, and its spin splittings have had only one test against measurement (Sakano et al., arXiv:1205.3005)."}, "notes": ["The bands, and so the gap, were made self-consistent with spin–orbit coupling, with no atom moved.", "The crystal has an inversion, which with time reversal keeps every level twofold, so no band's spins are split.", "Coordinates of k are in the reciprocal axes of the conventional cell.", "The remaining notes are on the crystal's structure and ground state.", "The gap in r²SCAN is typically 20 to 30% too narrow, by our tests."], "values": {"r²SCAN_gap_without_the_coupling_eV": 2.03, "r²SCAN_gap_with_the_coupling_eV": 2.06, "valence_top_at": "near k = (0.17, 0.99, 0.28)", "conduction_bottom_at": "Γ", "valence_spin_splitting_meV": 0, "valence_spin_splitting_coefficient_α_eV_Å": 0, "conduction_spin_splitting_meV": 0, "conduction_spin_splitting_coefficient_α_eV_Å": 0}, "structure": {"cell": {"a": 6.271, "b": 10.845, "c": 6.818, "beta": 107.88}, "sites": [["Rb", "2a", 0, 0, 0], ["Rb", "4g", 0, 0.3309, 0], ["Sr", "4h", 0, 0.1665, 0.5], ["Bi", "2d", 0, 0.5, 0.5], ["O", "4i", 0.2743, 0, 0.6864], ["O", "8j", 0.206, 0.3557, 0.6842]], "relaxed_in": "r²SCAN", "starting_structure": "a guess, made by putting other elements into a known structure and scaling its cell"}, "ground_state": {"method": "r²SCAN", "program": "dft", "energy_above_hull_meV_per_atom": 0, "magnetic_order": "none"}, "notes_on_the_results": {"notes": ["Without the coupling, neither edge is a threefold level that lies clear of the other bands, so no split-off energy is given."]}, "run_times": {"this_property": ["r²SCAN+SOC single point with band energies (12 atoms, 45 k-points, with a search for the band edges over many further k-points): 8 s on 16 vCPUs (AMD EPYC)."]}}